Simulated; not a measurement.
{"formula": "Li2NiGe3O8", "space_group": "P4_332", "property": "electric field gradients and quadrupole couplings", "method": {"name": "r²SCAN+U (U = 2.4 eV on Ni)", "program": "our DFT code", "known_error": "In our tests on 74 crystals, none a known magnet or with a U, 83 quadrupole couplings lay typically 10% from the measured ones, but small ones can be far off, and in four salts with nearly degenerate d orbitals Fe's Mössbauer splittings were mostly 1.6 to 3 times too large."}, "notes": ["The gradients are for atoms at rest. Vzz is the tensor's principal value of largest size. A coupling is the size of eQVzz/h, for the isotope's tabulated quadrupole moment Q (Stone, IAEA, INDC(NDS)-0833, 2021). A site's number counts its element's sites in the structure's order.", "The gradient at Ni is less sure than the known error says. In our repeats of gradients over 0.3 × 10²¹ V/m² that passed our other checks, our DFT code's and VASP's sizes differed by over a quarter at 17 of 48 sites of Ni and 12 of 44 of Ir, against 4% of all others.", "The gradients are those of the magnetic state, whose order, uneven filling of the orbitals or slight distortion can give a site a gradient or an asymmetry that the structure's symmetry forbids. Where it makes a site's atoms differ, the largest is given. An NQR line leaves out the hyperfine field of that order, which would split it.", "The remaining notes are on the crystal's structure and ground state.", "In our tests on oxides of divalent Mn or Ni, the gap in r²SCAN with a U was mostly too narrow, by up to 1.8 eV.", "r²SCAN+U can choose the wrong magnetic order, or give one to a crystal that really has none."], "caution": "Some of these results are doubtful; see the notes after them.", "values": {"sites": {"Li": {"Vzz_1e21_V_per_m2": 0.046, "asymmetry": 0.0, "Vzz_axis": "along ⟨111⟩ (towards a neighbouring O)", "isotope": "7Li", "quadrupole_coupling_size_MHz": 0.045, "highest_NQR_line_MHz": 0.022}, "Ni": {"Vzz_1e21_V_per_m2": -0.6, "asymmetry": 0.0, "isotope": "61Ni", "quadrupole_coupling_size_MHz": 2.36, "highest_NQR_line_MHz": 1.18}, "Ge": {"Vzz_1e21_V_per_m2": -2.92, "asymmetry": 0.87, "isotope": "73Ge", "quadrupole_coupling_size_MHz": 13.8, "highest_NQR_line_MHz": 2.16}, "O1": {"Vzz_1e21_V_per_m2": -5.1, "asymmetry": 0.0, "isotope": "17O", "quadrupole_coupling_size_MHz": 3.16, "highest_NQR_line_MHz": 0.948}, "O2": {"Vzz_1e21_V_per_m2": 5.79, "asymmetry": 0.97, "isotope": "17O", "quadrupole_coupling_size_MHz": 3.58, "highest_NQR_line_MHz": 0.952}}}, "structure": {"cell": {"a": 8.189}, "sites": [["Li", "8c", 0.5034, 0.5034, 0.5034], ["Ni", "4a", 0.125, 0.125, 0.125], ["Ge", "12d", 0.125, 0.6222, 0.6278], ["O", "8c", 0.3659, 0.3659, 0.3659], ["O", "24e", 0.1, 0.8731, 0.1063]], "relaxed_in": "r²SCAN+U (U = 2.4 eV on Ni)", "starting_structure": "a measured one from the Crystallography Open Database"}, "ground_state": {"method": "r²SCAN+U", "program": "our DFT code", "energy_above_hull_meV_per_atom": 0, "magnetic_order": "ferromagnetic", "kind_of_order_is_decided_in_this_method": false}, "notes_on_the_results": {"notes": ["Among the atoms of Li, Vzz lies along 4 different directions.", "Where the asymmetry is near 1, Vzz's sign and axis say little.", "The remaining notes are on the crystal's structure and ground state.", "The magnetic order is undecided, since the lowest states are too close to rank with confidence.", "The gap depends on the order: in r²SCAN+U and on the same k-points, another state, with opposed spins and no net moment, has a gap that is 0.05 eV wider."]}, "run_times": {"this_property": ["Our DFT code, r²SCAN+U single point with electric field gradients (56 atoms, 5×5×5 k-mesh, spin-polarised): 83 s on 16 vCPUs (AMD EPYC)."]}}